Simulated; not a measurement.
{"formula": "BaSiF6", "space_group": "Fm-3m", "property": "effective masses", "method": {"name": "r²SCAN without spin–orbit coupling or phonons, as the bare bands' conductivity masses, averaged over each edge's carriers at 300 K", "program": "The DFT code and BoltzTraP2 26.3.1", "known_error": "We have no test on bands as narrow as its holes', whose masses depend strongly on the functional, and whose real carriers often hop as small polarons, while in our tests the electrons' masses of 12 semiconductors were 8% off HSE06's."}, "notes": ["The distance to the next band is the least at one k-point, among the states within 0.1 eV of the edge.", "The remaining notes are on the crystal's structure and ground state.", "The gap of a halide in r²SCAN is typically 25 to 35% too narrow, by our tests."], "structure": {"cell": {"a": 8.567}, "sites": [["Ba", "4a", 0, 0, 0], ["Si", "4b", 0.5, 0.5, 0.5], ["F", "24e", 0.3023, 0, 0]], "relaxed_in": "r²SCAN", "starting_structure": "a calculated one from the Alexandria database"}, "values": {"electron_mass_mₑ": 0.64, "electron_density_of_states_mass_mₑ": 0.64, "effective_density_of_conduction_states_at_300_K_per_cm3": 1.3e+19, "conduction_bottom_at": "Γ", "distance_to_the_next_conduction_band_eV": 1.55, "hole_mass_mₑ": 16, "hole_density_of_states_mass_mₑ": 41, "effective_density_of_valence_states_at_300_K_per_cm3": 6.5e+21, "valence_top_at": "Γ", "distance_to_the_next_valence_band_eV": 0.0}, "ground_state": {"method": "r²SCAN", "program": "dft", "energy_above_hull_meV_per_atom": 85, "magnetic_order": "none"}, "notes_on_the_results": {"notes": ["Three bands meet at the valence top, to within 5 meV.", "The remaining notes are on the crystal's structure and ground state.", "The crystal lies 85 meV per atom above another structure of this formula, a measured one (COD 1530106) in space group R-3m."]}, "run_times": {"this_property": ["r²SCAN single point with band energies, 4 runs (8 atoms, 4×4×4 k-mesh): from 6 s (bands at 1 k-point) to 13 s (bands at 98 k-points) on 4 vCPUs (AMD EPYC), summing to 35 s.", "r²SCAN single point with band energies, 2 runs (8 atoms, 4×4×4 k-mesh, bands at 320 k-points): 7 s each on 16 vCPUs (AMD EPYC).", "BoltzTraP2, band interpolation and Boltzmann transport (8 atoms, 4 bands, 140 irreducible k-points): 4 s on 4 vCPUs (AMD EPYC).", "Together these used 6.3 vCPU-minutes."]}}